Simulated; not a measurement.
{"material": "Y(0001) on C-ended WC(0001) (tungsten carbide structure)", "family": "metal films on ceramics with which they would react", "design": {"metal": "Y(0001)", "substrate": "WC(0001):C"}, "interface": "Y(0001) on C-ended WC(0001) (tungsten carbide structure)", "metal_structure": "hcp", "model": "A clean film on a clean face, at 0 K. It is strained to a common cell with at least six of its atoms to a layer, and never to a smaller one or a multiple of that, even where the two lattices match, so it usually meets the face at many different sites. The work of adhesion is the work to part them, or twice the metal's surface energy if that is less. The contact angle follows from it by the Young–Dupré equation.", "method": "r²SCAN+rVV10 with PAW at 450 eV, in the DFT code. The learned potential PET-MAD searched for the face's reconstruction and the film's placing, and DFT relaxed the lowest that it found, with the ceramic's lower half held and the film's outer layers rigid. There is no dipole correction. Each material's crystal and surface energy, and an insulator's band edges, were calculated once beforehand, and aren't among this design's timed runs.", "check_against_measurements": {"summary": "This method failed its check. On 45 pairs that would react, changes in the work of adhesion were 1.3 J/m² from those of liquid drops, mostly read at second hand, where 0.45 was allowed and predicting none gives 0.94. Under half of the large changes had the right sign. The drops' works were divided by 0.78, for temperature. A real drop lies on the products of its reaction, while this film lies on the unreacted crystal. The angle was not scored, and the height and any barrier are unchecked.", "properties": {}}, "known_limit": "The work to part is the strained film's, while the metal's surface energy is the unstrained one. The contact angle, the cap on the work of adhesion and any interface energy therefore mix the two, and may be biased where the strain changes the film's area by over 5%, as it does in this cell. The size of that bias wasn't calculated.", "caution": "Some of these results are doubtful; see the notes after them.", "work_of_adhesion_J_per_m2": 2.42, "work_to_part_J_per_m2": 6.12, "work_to_part_before_sides_relax_J_per_m2": 7.43, "work_to_part_by_PET_MAD_J_per_m2": 6.63, "given_back_as_sides_relax_J_per_m2": {"film": 0.53, "ceramic": 0.78}, "contact_angle_degrees": 0, "metal_surface_energy_J_per_m2": 1.21, "ceramic_surface_energy_mean_of_both_faces_J_per_m2": 5.39, "first_layer_above_highest_ceramic_atom_angstrom": 1.43, "first_layer_to_nearest_ceramic_atom": {"Y–W": {"least_angstrom": 3.09, "mean_angstrom": 3.13, "film_atoms": 7, "film_atoms_near_the_least": 7, "near_means_within_angstrom": 0.35}, "Y–C": {"least_angstrom": 2.17, "mean_angstrom": 2.2, "film_atoms": 7, "film_atoms_near_the_least": 7, "near_means_within_angstrom": 0.35}}, "in_the_top_angstrom_of_a_cell_of_the_bare_face": "1 C", "area_angstrom2": 87.8, "film_principal_strains": [0.038, 0.038], "angle_as_laid_between_film_shortest_in_plane_bond_and_face_shortest_repeat_degrees": 10.9, "k_mesh": [3, 3, 1], "structure_relaxed_by_PET_MAD": {"cell_angstrom": [[-8.72, -5.035, 0.0], [0.0, -10.069, 0.0], [0.0, 0.0, 28.438]], "elements": ["W", "W", "W", "W", "W", "W", "W", "W", "W", "W", "W", "W", "C", "C", "C", "C", "C", "C", "C", "C", "C", "C", "C", "C", "W", "W", "W", "W", "W", "W", "W", "W", "W", "W", "W", "W", "C", "C", "C", "C", "C", "C", "C", "C", "C", "C", "C", "C", "W", "W", "W", "W", "W", "W", "W", "W", "W", "W", "W", "W", "C", "C", "C", "C", "C", "C", "C", "C", "C", "C", "C", "C", "Y", "Y", "Y", "Y", "Y", "Y", "Y", "Y", "Y", "Y", "Y", "Y", "Y", "Y", "Y", "Y", "Y", "Y", "Y", "Y", "Y", "Y", "Y", "Y", "Y", "Y", "Y", "Y"], "positions_angstrom": [[-7.267, -12.587, 5.5], [-5.814, -10.07, 5.5], [-7.267, -7.552, 5.5], [-2.907, -10.07, 5.5], [-4.36, -7.552, 5.5], [-5.814, -5.035, 5.5], [-1.454, -7.552, 5.5], [-2.907, -5.035, 5.5], [-4.36, -2.518, 5.5], [-0.0, -5.035, 5.5], [-1.454, -2.518, 5.5], [-0.0, -0.0, 5.5], [-7.267, -10.908, 6.859], [-5.814, -8.391, 6.859], [-7.267, -5.874, 6.859], [-2.907, -8.391, 6.859], [-4.36, -5.874, 6.859], [-5.814, -3.357, 6.859], [-1.454, -5.874, 6.859], [-2.907, -3.357, 6.859], [-4.36, -10.908, 6.859], [-0.0, -3.357, 6.859], [-1.454, -0.839, 6.859], [-0.0, -8.391, 6.859], [-7.267, -12.586, 8.296], [-5.813, -10.069, 8.296], [-7.267, -7.552, 8.296], [-2.907, -10.069, 8.296], [-4.36, -7.552, 8.296], [-5.813, -5.034, 8.296], [-1.453, -7.552, 8.296], [-2.907, -5.034, 8.296], [-4.36, -2.517, 8.296], [0.0, -5.034, 8.296], [-1.453, -2.517, 8.296], [0.0, 0.0, 8.296], [-7.267, -10.893, 9.73], [-5.824, -8.399, 9.729], [-7.267, -5.898, 9.677], [-2.907, -8.382, 9.669], [-4.35, -5.884, 9.658], [-5.827, -3.358, 9.658], [-1.43, -5.861, 9.676], [-2.9, -3.342, 9.658], [-4.379, -10.893, 9.677], [0.015, -3.361, 9.73], [-1.459, -0.843, 9.669], [0.008, -8.394, 9.668], [-7.274, -12.605, 11.224], [-5.825, -10.064, 11.266], [-7.26, -7.563, 11.268], [-2.92, -10.059, 11.135], [-4.336, -7.548, 11.227], [-5.805, -5.056, 11.123], [-1.436, -7.541, 11.134], [-2.886, -5.016, 11.122], [-4.381, -12.577, 11.122], [0.013, -5.023, 11.266], [-1.463, -2.496, 11.227], [0.003, -10.085, 11.136], [-7.277, -11.016, 12.613], [-5.707, -8.346, 12.615], [-7.238, -5.811, 12.442], [-2.781, -8.32, 12.405], [-4.238, -5.804, 12.359], [-5.81, -13.554, 12.355], [-1.514, -5.88, 12.442], [-3.018, -3.284, 12.359], [-4.317, -10.956, 12.442], [-0.083, -3.286, 12.616], [-1.569, -10.832, 12.404], [0.0, -8.525, 12.4], [-5.53, -12.226, 14.004], [-8.878, -16.128, 14.04], [-7.262, -19.3, 14.091], [-10.723, -19.3, 14.004], [-9.21, -22.286, 14.04], [-14.256, -21.342, 14.002], [-12.421, -14.457, 14.041], [-7.621, -21.447, 17.336], [-10.17, -14.267, 17.321], [-8.944, -17.921, 17.334], [-12.579, -17.134, 17.283], [-11.448, -20.816, 17.283], [-6.485, -14.92, 17.28], [-13.948, -23.573, 17.336], [-6.019, -12.828, 20.096], [-8.51, -15.704, 20.096], [-7.264, -19.3, 20.096], [-11.002, -18.581, 20.096], [-9.756, -22.177, 20.096], [-13.493, -21.458, 20.096], [-12.247, -14.985, 20.096], [-7.68, -21.458, 22.938], [-10.171, -14.266, 22.938], [-8.926, -17.862, 22.938], [-12.663, -17.143, 22.938], [-11.417, -20.739, 22.938], [-6.434, -14.985, 22.938], [-13.908, -23.616, 22.938]]}, "structure_relaxed_by_DFT": {"cell_angstrom": [[-8.72, -5.035, 0.0], [0.0, -10.069, 0.0], [0.0, 0.0, 28.438]], "elements": ["W", "W", "W", "W", "W", "W", "W", "W", "W", "W", "W", "W", "C", "C", "C", "C", "C", "C", "C", "C", "C", "C", "C", "C", "W", "W", "W", "W", "W", "W", "W", "W", "W", "W", "W", "W", "C", "C", "C", "C", "C", "C", "C", "C", "C", "C", "C", "C", "W", "W", "W", "W", "W", "W", "W", "W", "W", "W", "W", "W", "C", "C", "C", "C", "C", "C", "C", "C", "C", "C", "C", "C", "Y", "Y", "Y", "Y", "Y", "Y", "Y", "Y", "Y", "Y", "Y", "Y", "Y", "Y", "Y", "Y", "Y", "Y", "Y", "Y", "Y", "Y", "Y", "Y", "Y", "Y", "Y", "Y"], "positions_angstrom": [[-7.267, -12.587, 5.5], [-5.814, -10.07, 5.5], [-7.267, -7.552, 5.5], [-2.907, -10.07, 5.5], [-4.36, -7.552, 5.5], [-5.814, -5.035, 5.5], [-1.454, -7.552, 5.5], [-2.907, -5.035, 5.5], [-4.36, -2.518, 5.5], [-0.0, -5.035, 5.5], [-1.454, -2.518, 5.5], [-0.0, -0.0, 5.5], [-7.267, -10.908, 6.859], [-5.814, -8.391, 6.859], [-7.267, -5.874, 6.859], [-2.907, -8.391, 6.859], [-4.36, -5.874, 6.859], [-5.814, -3.357, 6.859], [-1.454, -5.874, 6.859], [-2.907, -3.357, 6.859], [-4.36, -10.908, 6.859], [-0.0, -3.357, 6.859], [-1.454, -0.839, 6.859], [-0.0, -8.391, 6.859], [-7.267, -12.586, 8.296], [-5.813, -10.069, 8.296], [-7.267, -7.552, 8.296], [-2.907, -10.069, 8.296], [-4.36, -7.552, 8.296], [-5.813, -5.034, 8.296], [-1.453, -7.552, 8.296], [-2.907, -5.034, 8.296], [-4.36, -2.517, 8.296], [0.0, -5.034, 8.296], [-1.453, -2.517, 8.296], [0.0, 0.0, 8.296], [-7.268, -10.898, 9.705], [-5.82, -8.397, 9.705], [-7.266, -5.894, 9.659], [-2.907, -8.382, 9.653], [-4.351, -5.884, 9.647], [-5.826, -3.359, 9.647], [-1.435, -5.863, 9.659], [-2.902, -3.344, 9.647], [-4.378, -10.898, 9.659], [0.009, -3.359, 9.705], [-1.461, -0.844, 9.653], [0.008, -8.395, 9.652], [-7.276, -12.593, 11.183], [-5.827, -10.06, 11.246], [-7.267, -7.568, 11.246], [-2.928, -10.065, 11.116], [-4.349, -7.557, 11.187], [-5.818, -5.057, 11.112], [-1.439, -7.535, 11.115], [-2.885, -5.028, 11.111], [-4.376, -12.571, 11.112], [0.015, -5.027, 11.245], [-1.454, -2.506, 11.185], [0.007, -10.089, 11.116], [-7.283, -11.02, 12.562], [-5.709, -8.35, 12.564], [-7.25, -5.809, 12.425], [-2.789, -8.349, 12.331], [-4.27, -5.807, 12.294], [-5.801, -13.536, 12.293], [-1.517, -5.891, 12.424], [-3.008, -3.312, 12.292], [-4.314, -10.956, 12.424], [-0.089, -3.287, 12.564], [-1.546, -10.827, 12.33], [-0.022, -8.51, 12.327], [-5.579, -12.188, 13.976], [-8.903, -16.249, 13.994], [-7.268, -19.302, 14.068], [-10.683, -19.291, 13.977], [-9.111, -22.253, 13.997], [-14.272, -21.388, 13.978], [-12.519, -14.38, 13.996], [-7.645, -21.42, 17.262], [-10.171, -14.27, 17.242], [-8.907, -17.916, 17.261], [-12.567, -17.142, 17.198], [-11.462, -20.828, 17.198], [-6.485, -14.906, 17.2], [-13.961, -23.608, 17.261], [-6.018, -12.83, 20.019], [-8.51, -15.707, 20.019], [-7.264, -19.303, 20.019], [-11.001, -18.584, 20.019], [-9.755, -22.18, 20.019], [-13.492, -21.46, 20.019], [-12.247, -14.987, 20.019], [-7.679, -21.46, 22.861], [-10.17, -14.268, 22.861], [-8.925, -17.864, 22.861], [-12.662, -17.145, 22.861], [-11.416, -20.741, 22.861], [-6.433, -14.987, 22.861], [-13.908, -23.618, 22.861]]}, "work_of_adhesion_is_capped": "The calculated work to part is larger than the metal's own work of cohesion, so the work of adhesion is the latter. The work to part is the interface's, and a margin of under about 0.1 J/m² doesn't settle which would break first.", "notes_on_the_results": {"warnings": ["The first layer's atoms have moved sideways against one another by 0.7 Å in rms, so that layer has turned or rearranged under the rest of the film, and the results are for that structure. In PET-MAD this placing takes 6.63 J/m² to part, against a median of 6.53 for all 16.", "The ceramic's top, from which the height is taken, is at its highest C, and 0.29 Å above the bare face's. Of the atoms in its outer 1 Å, 6 of 12 C have risen by 0.15 to 0.29 Å. The rest have kept their heights within 0.1 Å.", "By PET-MAD's energies of known phases, these two would react, by 0.23 eV an atom. This is their contact before any new phase has grown."]}, "run_times": ["search of a film's placings with PET-MAD (100 atoms): 84 s on 16 vCPUs (AMD EPYC).", "r²SCAN+rVV10 relaxation of a slab, 5 runs (28 to 100 atoms): 35 to 759 s each on 16 vCPUs (AMD EPYC, Intel Xeon)."]}